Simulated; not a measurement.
{"formula": "Cu12Sb4S13", "space_group": "I-43m", "property": "the elastic constants, and the bulk, shear and Young's moduli", "method": {"name": "small strains, starting from the crystal as relaxed in r²SCAN", "program": "our DFT code", "run_in": "r²SCAN", "as_run": ["Our DFT code strained the relaxed crystal, in r²SCAN."], "in_general": "The cell is strained slightly along each independent direction, its atoms are relaxed, and the elastic constants are read from the stresses, in the ground state's own method and magnetic order. The moduli are Hill's means for a dense polycrystal at 0 K. They say how a perfect crystal gives at first, and nothing of when it yields or breaks. Our DFT code, VASP or ABINIT gives the forces and stresses, and our own scripts fit the constants to them. Outside our DFT code they also relax the atoms, and they correct VASP's stress for its cutoff.", "caveats": ["The ground state's runs didn't search the filling of the open d or f shell, so a state of lower energy, perhaps with a gap, may have been missed."]}, "notes": ["Our DFT code strained the relaxed crystal, in r²SCAN."], "caution": "Some of these results are doubtful; see the notes after them.", "values": {"bulk_modulus_in_GPa": null, "shear_modulus_in_GPa": null, "Young's_modulus_in_GPa": null}, "structure": {"cell": {"a": 10.306}, "sites": [["Cu", "12d", 0.25, 0.5, 0], ["Cu", "12e", 0.2222, 0, 0], ["Sb", "8c", 0.2286, 0.2286, 0.2286], ["S", "2a", 0, 0, 0], ["S", "24g", 0.1163, 0.1163, 0.635]], "relaxed_in": "r²SCAN", "starting_structure": "a measured one from the Crystallography Open Database"}, "notes_on_the_results": {"notes": ["Stiffness: a strain of about 2% moves atoms by up to 0.45 Å, too far for the stresses to be taken as linear in it, so there are no reliable elastic constants. The crystal is very soft along that motion, or unstable. Atoms of the site Cu2 move furthest, one of them roughly along [10−1], under the strain ε₃ = −2%, ε₆ = +3%.", "A linear fit to the stresses all the same gives, in GPa, C₁₁ = 81.2, C₁₂ = 51.4, C₄₄ = 11.3 (atoms relaxed under strains of about 2%). Hill's mean of those gives a bulk modulus of 61.3 GPa and a shear modulus of 12.6 GPa. These numbers may be far off, and don't count as results."]}, "run_times": {"this_calculation": ["Our DFT code, r²SCAN relaxation in a fixed cell for the elastic constants, 3 runs (29 atoms, 8×8×8 k-mesh, spin-polarised): from 1.9 min (1 step) to 90 min (12 steps) on 16 vCPUs, summing to 2.8 h."]}}